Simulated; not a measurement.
{"formula": "FeHf(SO4)3", "space_group": "Cc", "property": "relaxed structure and formation energy", "method": {"name": "r²SCAN+U (U = 2.5 eV on Fe)", "program": "dft", "known_error": "On oxides and halides with a U in our tests, it missed measured formation enthalpies by 0.03 eV per atom and volumes by 1% on average. Its competing phases and elements may have used any of our builds. Put on one zero, their energies agreed within 0.13 meV per atom in nine of ten, but about one magnetic run in fifty ended in another state."}, "notes": ["DFT took every step of the relaxation. No distortion of lower symmetry was looked for, except any that an order of spins or orbitals brings, so the crystal may be unstable against one.", "The values with spin–orbit coupling rest on a further run, with no atom moved and the spins started along c. All the others leave it out.", "The hull is built from a list of measured and predicted phases of these elements, in the same method. Most of those were relaxed by a learned potential and then loosely by DFT, which in a few left the potential's cell as it was.", "The energies of the metals with a U, and of O₂, F₂ and Cl₂, each have a shift that is fitted to measured formation enthalpies.", "A label such as S1 counts that element's sites, in the structure's order.", "In our tests on oxides, the gap in r²SCAN with a U missed measured ones by 0.5 eV on average, and was about as often too wide as too narrow.", "r²SCAN+U can choose the wrong magnetic order, or give one to a crystal that really has none.", "With a U, an order of the d orbitals can distort a crystal far more than it really does."], "caution": "Some of these results are doubtful; see the notes after them.", "values": {"formation_energy_eV_per_atom": -1.987, "energy_above_hull_meV_per_atom": 0, "band_gap_eV": 3.2, "gap_is_direct": true, "least_direct_gap_eV": 3.2, "density_g_per_cm3": 3.47, "volume_Å3_per_atom": 14.7, "magnetic_order": "antiferromagnetic", "kind_of_order_is_decided_in_this_method": true, "net_moment_μB_per_formula_unit": 0.0, "formation_energy_with_spin_orbit_eV_per_atom": -1.986, "band_gap_with_spin_orbit_eV": 3.14, "dimensions_of_bonding": 3, "is_polar": true, "nearest_neighbours_Å": {"S–O": 1.44, "Hf–O": 2.04, "Fe–O": 2.09}, "neighbours": {"Fe": "6 O (4 at 2.09, 1 at 2.10 and 1 at 2.12 Å) [FeO₆ octahedron, angles 84 to 95°]", "Hf": "6 O at 2.04 to 2.09 Å [HfO₆ octahedron]", "S1, S2 and S3": "4 O at 1.44 to 1.50 Å", "O1, O2, O4, O9, O11 and O12": "1 S at 1.44 to 1.45 Å and 1 Fe at 2.09 to 2.12 Å (S–O–Fe 143 to 165°)", "O3, O5, O6, O7, O8 and O10": "1 S at 1.50 Å and 1 Hf at 2.04 to 2.09 Å (S–O–Hf 142 to 165°)"}, "lowest_mixture_of_other_formulas": [{"formula": "Hf(SO4)2", "space_group": "Pnma", "share_of_atoms": 0.647, "formation_energy_eV_per_atom": -2.163, "structure_is_by_analogy": true}, {"formula": "FeSO4", "space_group": "Cmcm", "share_of_atoms": 0.353, "formation_energy_eV_per_atom": -1.642, "structure_is_from": "the Materials Project"}], "energy_above_that_mixture_meV_per_atom": -8}, "structure": {"cell": {"a": 15.127, "b": 8.747, "c": 9.151, "beta": 124.34}, "sites": [["Fe", "4a", 0, 0.2479, 0], ["Hf", "4a", 0.2153, 0.2493, 0.6226], ["S", "4a", 0.1051, 0.034, 0.805], ["S", "4a", 0.2533, 0.3986, 0.3161], ["S", "4a", 0.461, 0.0982, 0.7974], ["O", "4a", 0.024, 0.0568, 0.1564], ["O", "4a", 0.0599, 0.142, 0.8639], ["O", "4a", 0.06, 0.3222, 0.4435], ["O", "4a", 0.1573, 0.3235, 0.1753], ["O", "4a", 0.1704, 0.1181, 0.7542], ["O", "4a", 0.1842, 0.0687, 0.4541], ["O", "4a", 0.2429, 0.4317, 0.7846], ["O", "4a", 0.2646, 0.3777, 0.4887], ["O", "4a", 0.3479, 0.3454, 0.3284], ["O", "4a", 0.3705, 0.1743, 0.7933], ["O", "4a", 0.4467, 0.1211, 0.6286], ["O", "4a", 0.4652, 0.0621, 0.3382]], "relaxed_in": "r²SCAN+U (U = 2.5 eV on Fe)", "before_relaxation": {"source": "a guess, made by putting other elements into another crystal's structure, and relaxing or resizing it with learned potentials", "space_group": "R3c", "cell": {"a": 8.763, "c": 22.529}, "sites": [["Fe", "6a", 0, 0, 0], ["Hf", "6a", 0, 0, 0.2095], ["S", "18b", 0.0029, 0.2868, 0.1031], ["O", "18b", 0.0351, 0.2085, 0.7598], ["O", "18b", 0.039, 0.2128, 0.0513], ["O", "18b", 0.1488, 0.4594, 0.1161], ["O", "18b", 0.1674, 0.4597, 0.8217]]}}, "notes_on_the_results": {"notes": ["The crystal's relaxation began in space group R3c with 34 atoms in the primitive cell, and didn't keep that symmetry.", "Through its 6 O, Fe shares corners with 6 S. Through its 6 O, Hf shares corners with 6 S. Through its 4 O, each S shares corners with 2 Fe and 2 Hf.", "Started from a learned potential's guess instead, DFT ends with 22 of the 34 atoms over 0.15 Å from the places that are given, by up to 0.46 Å for O. That is 9 meV higher for all 34 atoms together.", "The formation energy is relative to Fe's fitted energy, hcp Hf, orthorhombic S₈ and O₂'s fitted energy.", "Another structure of this formula, one built by analogy with a form of MgHfS₃O₁₂, in space group R3c, lies 1 meV per atom above the crystal, which counts as a tie, and has nearly the same volume.", "Occupations of the d shells' natural orbitals, out of 1 for each spin, with U = 2.5 eV on Fe: Fe, majority 1.00 × 3, 0.99 × 2 and minority 0.99, 0.08, 0.07, 0.03 × 2.", "The electrons with a U may settle in several states, and this is the lowest that a search found in this cell. The orbitals with a U have less symmetry than the starting structure, and the atoms were free to follow.", "The band gap is direct, at the zone-boundary point k = (0.5, 0.5, −0.5). The valence bands are as high at the zone-boundary point k = (0.5, 0.5, 0), to within 0.01 eV. Here k is in the reciprocal axes of the conventional cell."]}, "run_times": {"relaxation_and_ground_state": ["The learned potential PET-OMat, first guess at the structure, which DFT may not use (34 atoms): 24 s on 4 vCPUs (AMD EPYC).", "r²SCAN+U single point (34 atoms, 25 k-points, spin-polarised): 75 s on 4 vCPUs (AMD EPYC).", "r²SCAN+U search for the lowest filling of the orbitals, 5 runs (34 atoms, spin-polarised, light settings): from 80 s (6 k-points) to 15 min (9 k-points) on 4 vCPUs (AMD EPYC), summing to 50 min.", "r²SCAN+U search for the lowest filling of the orbitals (34 atoms, 9 k-points, spin-polarised, light settings): 43 s on 16 vCPUs (AMD EPYC).", "r²SCAN+U single point, 5 runs (34 atoms): from 24 s (24 k-points, light settings) to 1.7 min (25 k-points, spin-polarised) on 4 vCPUs (AMD EPYC), summing to 4.2 min.", "r²SCAN+U single point, 38 runs (spin-polarised): from 17 s (34 atoms, 16 k-points, light settings) to 2.5 min (34 atoms, 72 k-points) on 16 vCPUs (AMD EPYC), summing to 34 min.", "r²SCAN+U relaxation, 5 runs (34 atoms, spin-polarised): from 21 s (16 k-points, 2 steps) to 3.4 min (3×3×3 k-mesh, 13 steps) on 16 vCPUs (AMD EPYC), summing to 8.2 min.", "r²SCAN+U single point with band energies, 3 runs (34 atoms, spin-polarised): from 31 s (16 k-points, bands at 18 k-points) to 3.3 min (72 k-points, bands at 123 k-points) on 16 vCPUs (AMD EPYC), summing to 7.0 min.", "r²SCAN+U+SOC single point with band energies (34 atoms, 16 k-points, bands at 18 k-points): 79 s on 16 vCPUs (AMD EPYC).", "Together these used 17 vCPU-hours."]}}